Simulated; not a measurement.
{"formula": "PdPt3Se8", "space_group": "R-3m", "property": "Seebeck coefficient against doping and temperature", "of": {"carriers": "electrons"}, "method": {"name": "Boltzmann equation at a constant relaxation time, on r²SCAN's bands with spin–orbit coupling and without rVV10", "program": "The DFT code and BoltzTraP2 26.3.1", "known_error": "In our tests on six undoped semimetals at 300 K, it had the wrong sign in four, and missed the measured coefficients by 9 to 177 μV/K. In later tests with the DFT code on ScAs and WSi₂, whose bands overlap by over 1 eV, it had the right signs, and missed their small coefficients by up to 7 μV/K. In our tests on 18 doped crystals with gaps under 1 eV in r²SCAN, it missed 76 measured coefficients by 24 μV/K in the median, and nine in ten by under 100."}, "notes": ["BoltzTraP2 interpolated the bands from 294 k-points that symmetry leaves distinct, and misses further points near the edges by about 1 meV.", "Each mass is that of one parabolic band with as many electrons and the same conductivity or Seebeck coefficient. Those are of the electrons alone, and count the undoped crystal's own among them.", "The values without an axis are for grains of all orientations side by side.", "While one sign of carrier conducts, the coefficient depends on how the relaxation time changes with energy, and not on its length. The second set of values has scattering in proportion to the density of states, which in doped crystals missed measurements by more, nearly always falling short, and sometimes had the wrong sign. Among undoped semimetals it had the measured sign in CoSi, NbP, NbAs, TaAs and ScAs, but on r²SCAN's bands not in Fe₂VAl.", "Doping only moves the Fermi level in the static crystal's bands, which is crude at 10²¹ per cm³. Phonon drag and polarons are left out, and whether the crystal can be so doped or so heated isn't calculated."], "caution": "Some of these results are doubtful; see the notes after them.", "structure": {"cell": {"a": 7.375, "c": 17.226}, "sites": [["Pd", "3a", 0, 0, 0], ["Pt", "9e", 0.5, 0, 0], ["Se", "6c", 0, 0, 0.2564], ["Se", "18h", 0.1662, 0.8338, 0.5897]], "relaxed_in": "r²SCAN+rVV10", "starting_structure": "a calculated one from the Alexandria database"}, "values": {"net_doping_per_cm3": [1e+18, 1e+19, 1e+20, 1e+21], "seebeck_coefficient_microvolt_per_K": {"300 K": [-23, -27, -55, -26], "600 K": [-33, -36, -62, -55], "900 K": [-35, -38, -58, -82]}, "seebeck_coefficient_with_scattering_by_density_of_states_microvolt_per_K": {"300 K": [-77, -77, -56, 3], "600 K": [-66, -66, -61, -4], "900 K": [-57, -57, -56, -15]}, "seebeck_coefficient_by_axis_microvolt_per_K": {"a": {"300 K": [-39, -43, -65, -28], "600 K": [-39, -43, -71, -58], "900 K": [-35, -38, -61, -87]}, "c": {"300 K": [-1, -5, -40, -21], "600 K": [-22, -25, -48, -47], "900 K": [-35, -37, -53, -73]}}, "conductivity_over_relaxation_time_1e18_per_ohm_m_s": {"300 K": [7.8, 7.9, 9.8, 49], "600 K": [12, 12, 14, 47], "900 K": [18, 18, 19, 46]}, "conductivity_over_relaxation_time_by_axis_1e18_per_ohm_m_s": {"a": {"300 K": [6.7, 6.8, 9.2, 50], "600 K": [11, 11, 13, 49], "900 K": [17, 17, 18, 48]}, "c": {"300 K": [9.9, 9.9, 11, 46], "600 K": [14, 14, 15, 44], "900 K": [18, 18, 19, 43]}}, "undoped_seebeck_coefficient_microvolt_per_K": {"300 K": -23, "600 K": -33, "900 K": -35}, "undoped_seebeck_coefficient_with_scattering_by_density_of_states_microvolt_per_K": {"300 K": -77, "600 K": -66, "900 K": -57}, "undoped_seebeck_coefficient_by_axis_microvolt_per_K": {"a": {"300 K": -39, "600 K": -39, "900 K": -35}, "c": {"300 K": -1, "600 K": -22, "900 K": -35}}, "undoped_conductivity_over_relaxation_time_1e18_per_ohm_m_s": {"300 K": 7.8, "600 K": 12, "900 K": 18}, "undoped_conductivity_over_relaxation_time_by_axis_1e18_per_ohm_m_s": {"a": {"300 K": 6.7, "600 K": 11, "900 K": 17}, "c": {"300 K": 9.9, "600 K": 14, "900 K": 18}}, "undoped_carriers_of_each_sign_per_cm3": {"300 K": 7e+19, "600 K": 1.2e+20, "900 K": 2e+20}, "fermi_level_above_the_conduction_band_bottom_eV": {"300 K": [0.09, 0.09, 0.13, 0.4], "600 K": [0.1, 0.11, 0.14, 0.38], "900 K": [0.12, 0.12, 0.14, 0.36]}, "conductivity_mass_in_electron_masses": {"300 K": [0.35, 0.35, 0.37, 0.58], "600 K": [0.4, 0.4, 0.42, 0.6], "900 K": [0.46, 0.46, 0.48, 0.62]}, "seebeck_mass_in_electron_masses": {"300 K": [0.65, 0.65, 0.68, 0.87], "600 K": [0.72, 0.72, 0.74, 0.93], "900 K": [0.8, 0.8, 0.81, 1.0]}, "highest_power_factor_over_relaxation_time_1e10_W_per_m_K2_s": {"300 K": 4.9, "600 K": 15, "900 K": 31}, "doping_at_that_power_factor_per_cm3": {"300 K": 3e+20, "600 K": 5e+20, "900 K": 1e+21}, "seebeck_coefficient_at_that_power_factor_microvolt_per_K": {"300 K": -52, "600 K": -70, "900 K": -82}, "overlap_of_these_bands_eV": 0.09}, "ground_state": {"method": "r²SCAN+rVV10", "program": "dft", "energy_above_hull_meV_per_atom": 18, "magnetic_order": "none"}, "notes_on_the_results": {"notes": ["The undoped crystal's own electrons and holes change the coefficient by 10 μV/K or more up to 10²⁰ per cm³ at 300 K, up to 10²⁰ at 600 K and up to 10²⁰ at 900 K, and the second set's often at heavier doping and lower temperature too. Those values hang on the overlap, and on giving electrons and holes the same relaxation time. r²SCAN can close a real gap. HSE06 gives these bands a gap of 0.06 eV.", "The bands have an overlap of 0.09 eV, against a gap or overlap of under 0.05 eV without spin–orbit coupling. A narrow gap or an overlap can change much with the method, and these results with it.", "Within 0.3 eV of their bottom, the conduction bands have minima at the zone-boundary point k = (0, 0.5, 1) (3 valleys). Here k is in the reciprocal axes of the conventional cell. Valleys with a barrier of under 15 meV between them count as one.", "If the real crystal has a gap, even HSE06 may leave it too narrow or closed, since the structure was relaxed without one, which can move the bonds that set it.", "The undoped values hang on the overlap, and the coefficient above all on the assumption that electrons and holes have the same relaxation time.", "The highest power factor is sought among the dopings of 10¹⁷ to 10²¹ per cm³ that give the coefficient the carriers' own sign, and leave the Fermi level within 0.5 eV of the overlap. At 900 K it is still rising at one of those limits. At 300, 600 and 900 K its coefficient is under 100 μV/K in size, so the carriers' own conduction of heat would leave a poor thermoelectric.", "The remaining notes are on the crystal's structure and ground state.", "The crystal's relaxation began in space group C2/m with 12 atoms in the primitive cell, and ended within 0.03 Å of the higher symmetry of space group R-3m.", "The ground state's bands, in r²SCAN+rVV10, touch or overlap only slightly, and that functional can close a real gap."]}, "run_times": {"this_property": ["r²SCAN single point, 2 runs (12 atoms): 9 s (50 k-points) and 23 s (175 k-points) on 4 vCPUs (Intel Xeon).", "r²SCAN single point with band energies, 2 runs (12 atoms, 108 k-points): 16 s (bands at 66 k-points) and 68 s (bands at 289 k-points) on 16 vCPUs (Intel Xeon).", "r²SCAN single point with band energies (12 atoms, 108 k-points, bands at 17 k-points): 21 s on 4 vCPUs (Intel Xeon).", "r²SCAN+SOC single point with band energies, 3 runs (12 atoms, 4×4×4 k-mesh): from 29 s (bands at 26 k-points) to 2.0 min (bands at 127 k-points) on 16 vCPUs (Intel Xeon), summing to 4.1 min.", "BoltzTraP2, band interpolation and Boltzmann transport (12 atoms, 10 bands, 294 irreducible k-points): 4 s on 4 vCPUs (Intel Xeon).", "BoltzTraP2, band interpolation and search for valleys (12 atoms, 10 bands, 294 irreducible k-points): 2 s on 4 vCPUs (Intel Xeon).", "Together these used 92 vCPU-minutes."]}}